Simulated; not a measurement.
{"formula": "Li3AlN2", "space_group": "Ia-3", "property": "point defect", "of": {"defect": "Mg on Al's site"}, "method": {"name": "HSE06 supercell at one k-point, with the atoms held where r²SCAN left them after a search in PBEsol, and corrected for its size", "program": "VASP 6.6.1, with our DFT code for the band gap and the permittivities, and pydefect 0.10.1 for the correction", "known_error": "Only two deep acceptors' levels were checked, which were 0.06 and 0.13 eV deeper than measured; it binds localised holes less deeply than our study in r²SCAN, by up to 2 eV in the widest gaps."}, "notes": ["Charges from +1 to −1 were calculated, in a supercell of 96 atoms whose images lie 9.4 Å apart. There, at one mean-value k-point, away from Γ, VASP relaxed eight defect structures with PBEsol, and then, with r²SCAN, the best at each charge that the defect held. A relaxation stops, often at its first step in the second functional, once it is predicted to gain under 4 meV more in the first or 8 meV in the second, and that gain is counted. One that runs out of steps may have up to 50 meV left. The size correction (after Kumagai and Oba) uses a static permittivity of 9.0.", "Only the nearest neighbours are listed, so longer bonds may be left out.", "The remaining notes are on the crystal's structure and ground state.", "The gap in r²SCAN is typically 20 to 30% too narrow, by our tests."], "caution": "Some of these results are doubtful; see the notes after them.", "values": {"host_band_gap_eV": 4.15, "stable_charges": [0, -1], "further_charges_may_be_stable": true, "transition_levels": [{"charges": "0/-1", "above_valence_band_eV": 0.63, "below_conduction_band_eV": 3.52}]}, "structure": {"cell": {"a": 9.425}, "sites": [["Li", "48e", 0.1112, 0.1515, 0.3757], ["Al", "16c", 0.1154, 0.1154, 0.1154], ["N", "8a", 0, 0, 0], ["N", "24d", 0.217, 0, 0.25]], "relaxed_in": "r²SCAN", "starting_structure": "a measured one from the Crystallography Open Database"}, "ground_state": {"method": "r²SCAN", "program": "our DFT code", "energy_above_hull_meV_per_atom": 0, "magnetic_order": "none"}, "notes_on_the_results": {"notes": ["VASP then ran HSE06 on two of the defect's structures and on the perfect cell, with the atoms held. Those are the states that were stable in r²SCAN or might become so, and the hybrid hasn't tested any other charge. The valence-band top is the perfect cell's highest level, moved by r²SCAN's step from its k-point to the true top, and the gap of 4.1 eV is HSE06's by our DFT code.", "As the Fermi level rises through the gap, the defect's charge goes from 0 to −1. (0/−1) lies 0.63 eV above the valence-band top and 3.52 eV below the conduction-band bottom. No positive state was found to be stable in the gap (but no starting structure put a second hole into the first one's distortion).", "Counting from the valence-band top, the study from r²SCAN's energies, in the same gap, has (0/−1) at 0.97 eV. That study's energy at a charge of 0 isn't plain r²SCAN's, whose self-interaction tends to spread a carrier. The trapped hole's energy is taken from its orbital, as calculated in the same structure without that carrier.", "At a charge of −1, it has 4 N at 2.00 to 2.06 Å, where Al had 4 N at 1.88 to 1.93 Å. At a charge of 0, with one unpaired electron and 43% of the atoms' spin on one N, it has 4 N at 1.98 to 2.11 Å, where Al had 4 N at 1.88 to 1.93 Å.", "At a charge of 0 a carrier has a wide orbital, which in so small a cell gains up to 0.16 eV too much by exchange with itself, so it may be bound that much less. With self-interaction taken out, the study in r²SCAN traps a hole 0.97 eV from the valence-band top, at a charge of 0. Methods can differ by half an eV or more on such a carrier, even on one structure.", "HSE06 often makes so wide a gap too narrow, by a few tenths of an eV or, in the widest, by over 2 eV, so levels may lie further from one edge or both than is given, and one just inside the true gap may be missed."]}, "run_times": {"this_property": ["Our DFT code, r²SCAN single point (48 atoms, 3×3×3 k-mesh): 11 s on 4 vCPUs (Intel Xeon Platinum 8488C).", "Our DFT code, HSE06 single point with band energies (48 atoms, 3×3×3 k-mesh, bands at 2 k-points): 88 s on 16 vCPUs (Intel Xeon).", "Our DFT code, r²SCAN single point with band energies (48 atoms, 4×4×4 k-mesh, bands at 4 k-points): 7 s on 16 vCPUs (Intel Xeon).", "Our DFT code, r²SCAN DFPT Γ-point phonons, permittivity and Born charges with their ground state (48 atoms, 3×3×3 k-mesh, further k-points of its own for the field's response): 2.5 min on 4 vCPUs (Intel Xeon 6975P-C).", "pydefect, finite-size charge corrections, 14 runs: 2 to 4 s each on 4 vCPUs (AMD EPYC), summing to 32 s.", "Its runs, timed or not, include those on the perfect crystal, and the semilocal search for the defect's structures."]}}